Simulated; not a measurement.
{"formula": "Ba9Sr2Ca", "space_group": "P4/mmm", "property": "relaxed structure and formation energy", "method": {"name": "r²SCAN", "program": "dft", "known_error": "On alloys and other crystals with few anions or none in our tests, it missed measured formation enthalpies by 0.05 eV per atom and volumes by 1.5% on average. Its competing phases and elements may have used any of our builds. Put on one zero, their energies agreed within 0.13 meV per atom in nine of ten, but about one magnetic run in fifty ended in another state."}, "notes": ["A learned potential took the relaxation's first steps, and DFT finished it. No distortion of lower symmetry was looked for, except any that an order of spins or orbitals brings, so the crystal may be unstable against one.", "The hull is built from a list of measured and predicted phases of these elements, in the same method. Most of those were relaxed by a learned potential and then loosely by DFT, which in a few left the potential's cell as it was.", "The states at the Fermi level are averaged over about 0.1 eV.", "A label such as Ba1 counts that element's sites, in the structure's order.", "The formation energy is relative to bcc Ba, fcc Sr (ferromagnetic in r²SCAN, unlike the real metal; the moments lower that metal by about 8 meV per Sr atom) and fcc Ca.", "Our list of phases has no other structure of this formula, so none was compared."], "caution": "Some of these results are doubtful; see the notes after them.", "structure": {"cell": {"a": 7.017, "c": 15.46}, "sites": [["Ba", "1a", 0, 0, 0], ["Ba", "2e", 0, 0.5, 0.5], ["Ba", "2g", 0, 0, 0.3317], ["Ba", "4i", 0, 0.5, 0.1619], ["Sr", "2h", 0.5, 0.5, 0.3309], ["Ca", "1c", 0.5, 0.5, 0]], "relaxed_in": "r²SCAN", "before_relaxation": {"source": "a calculated one from the Alexandria database", "space_group": "P4/mmm", "cell": {"a": 6.946, "c": 14.822}, "sites": [["Ba", "1a", 0, 0, 0], ["Ba", "2e", 0, 0.5, 0.5], ["Ba", "2g", 0, 0, 0.3313], ["Ba", "4i", 0, 0.5, 0.1613], ["Sr", "2h", 0.5, 0.5, 0.3315], ["Ca", "1c", 0.5, 0.5, 0]]}}, "values": {"formation_energy_eV_per_atom": -0.006, "energy_above_hull_meV_per_atom": 13, "cohesive_energy_eV_per_atom": 2.01, "band_gap_eV": 0.0, "states_at_fermi_level_per_eV_per_atom": 0.85, "unenhanced_sommerfeld_coefficient_mJ_per_K2_per_mol_of_atoms": 2.01, "density_g_per_cm3": 3.17, "volume_Å3_per_atom": 63.44, "magnetic_order": "ferromagnetic", "kind_of_order_is_decided_in_this_method": true, "net_moment_μB_per_formula_unit": 0.65, "dimensions_of_bonding": 3, "is_polar": false, "nearest_neighbours_Å": {"Ba–Ba": 4.31, "Ba–Ca": 4.31, "Ba–Sr": 4.37}, "neighbours": {"Ba1": "8 Ba at 4.31 Å [cube]", "Ba2": "8 Ba (4 at 4.37 and 4 at 4.96 Å) and 4 Sr at 4.38 Å", "Ba3": "8 Ba (4 at 4.37 and 4 at 4.38 Å) and 4 Sr at 4.96 Å", "Ba4": "9 Ba (4 at 4.31 to 4.38 and 5 at 4.96 to 5.00 Å), 2 Ca at 4.31 Å and 2 Sr at 4.37 Å", "Sr": "12 Ba (4 at 4.37, 4 at 4.38 and 4 at 4.96 Å)", "Ca": "8 Ba at 4.31 Å [cube]"}, "lowest_mixture_of_other_formulas": [{"formula": "Ba13Sr2", "space_group": "P-1", "share_of_atoms": 0.865, "formation_energy_eV_per_atom": -0.022, "structure_is_from": "Alexandria"}, {"formula": "Ca", "share_of_atoms": 0.083}, {"formula": "Sr", "share_of_atoms": 0.051}], "energy_above_that_mixture_meV_per_atom": 13}, "notes_on_the_results": {"notes": ["The relaxed crystal is itself among the listed phases, one from Alexandria.", "DFT often gives a metal weak moments that the real one lacks, so this one's may not be real."]}, "run_times": {"relaxation_and_ground_state": ["The learned potential PET-MAD, first guess at the structure, which DFT may not use (12 atoms): 15 s on 4 vCPUs (AMD EPYC).", "r²SCAN single point, 2 runs (12 atoms): 16 s (75 k-points, light settings) and 63 s (16 k-points, spin-polarised) on 4 vCPUs (AMD EPYC).", "r²SCAN single point, 11 runs (12 atoms, 75 k-points, spin-polarised, light settings): 21 to 72 s each on 16 vCPUs (AMD EPYC), summing to 7.0 min.", "r²SCAN relaxation, 5 runs (12 atoms): from 14 s (128 k-points, 3 steps) to 74 s (64 k-points, spin-polarised, 7 steps) on 16 vCPUs (AMD EPYC), summing to 3.6 min.", "r²SCAN single point with band energies (12 atoms, 128 k-points, bands at 58 k-points, spin-polarised): 67 s on 16 vCPUs (AMD EPYC).", "Together these used 3.2 vCPU-hours."]}}